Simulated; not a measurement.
{"property": "binding energies and charge levels of a defect pair", "host": "rock-salt MgO", "formula": "MgO", "space_group": "Fm-3m", "defect": "Li on a site of Mg next to an interstitial H", "symbol": "Li_Mg–H_i", "method": "The defects' values and the gaps are calculated by DFT, and not measured. The main ones are the hybrid HSE06's, with PBE0's and r²SCAN's beside them where those were obtained. The program is the DFT code, a plane-wave PAW code, at 420 eV, with one mean-value k-point in each supercell. In every functional the cell is held at r²SCAN's lattice, and the host's sites and the distances between them are r²SCAN's. At each charge r²SCAN relaxed many starts in the small cell (sites, bonds made or broken, spins and random moves), and the best of those in the main cell. HSE06 then relaxed the best few at the charges that might be stable, with further starts where a carrier might settle on one atom. PBE0, whose gap is wider, relaxed HSE06's lowest states again. Charged cells have Kumagai and Oba's correction (Phys. Rev. B 89, 195205), by our own code, with the static permittivity. Band edges are the perfect crystal's in the same functional, a hybrid's from a coarse mesh plus r²SCAN's change to a fine one, and they aren't shifted to the measured gap. As a check of the size, r²SCAN's lowest structures were relaxed again in the large cell. There is no spin–orbit coupling, dispersion term or vibrational energy. Each run's spin is collinear and fixed. Open shells with no net spin were tried only on dangling bonds in a covalent crystal, or where some moments had turned over by themselves. Holes on separate anions were mostly tried only with parallel spins, so their net spin is undecided.", "known_error": "Against 60 measured levels of pairs, most of them in Si and none a deep one in an oxide, this method's HSE06 missed by 0.09 eV on average and by at most 0.42, so close levels or spins may be in the wrong order, and 14 of the 60 came out metastable or at or beyond a band's edge. Against 18 measured binding energies HSE06 missed by 0.21 eV on average and by at most 0.74, nearly always binding too strongly. Other functionals' values weren't checked against measurements. Levels in wide-gap oxides and nitrides are probably less sure, since they move with the share of exact exchange. The large cell moved about 95% of r²SCAN's levels and bindings by 0.09 eV or less, though it tends to move a layered host's further. Searching 61 defects again, with three times the random moves, found a lower state in HSE06 for 5 of them, by 0.2 to 0.5 eV, and at 7 of 183 stable charges.", "definitions": "The two parts are nearest neighbours of their kinds of site, and an interstitial lies beside its partner or on an atom beside it. A binding energy is the separate parts' energy less the pair's, so it's positive where they attract. At a fixed charge the parts share it in the cheapest way that their counted states allow, which may leave a hole (h⁺) or an electron (e⁻) to the crystal. At a given Fermi level each has its own stable charge, and electrons come and go at that level. A neutral defect is the lowest of its neutral state and its charged ones with their carriers given to the crystal, at the band's edge or self-trapped. Each charge has the lowest sites, shape and spin that were found for it, so a level may join states on unlike sites. Levels are thermodynamic. Stable charges, structures and unlabelled values are HSE06's. A level at or just beyond an edge is of a localised state, and may lie inside the real gap, above all where HSE06's is too narrow. Another functional's values are for the same charges, from its own valence band, and may lie outside its own gap. They're left out where no such state was obtained in it, or its lowest isn't counted. A state isn't counted if a carrier has over 30% of its weight spread on the far half of the atoms, so shallow, hydrogen-like levels are missing, and such a donor or acceptor shows as charged across the gap. Nor is one in which the host breaks down at an extreme charge, by joining its anions with more holes than the parts bring or by further atoms leaving their sites, though most that have a milder charge's shape do count, as do most pairs with v_O at +2. Such states weren't searched in full. A state's energy is its cell's less the perfect cell's, with its electrons exchanged at the valence band's top and no reservoir for its atoms. Its nearest atoms are in Å from its middle. An atom's moment is the spin in its share of the cell, which can be a neighbour's dangling bond's. A small v is a vacancy.", "notes_with_values_in_HSE06_unless_they_name_another_method": [], "band_gap_eV": {"HSE06": 6.54, "PBE0": 7.28, "r2SCAN": 5.68}, "binding_energies": {"at_fixed_charge": [{"reaction": "Li_Mg(-1) + H_i(+1) → Li_Mg–H_i(0)", "binding_eV": {"HSE06": 1.23, "PBE0": 1.24, "r2SCAN": 1.25, "r2SCAN_in_the_large_cell": 1.23}}, {"reaction": "Li_Mg(-1) + H_i(-1) → Li_Mg–H_i(-2)", "binding_eV": {"HSE06": -0.31, "PBE0": -0.31, "r2SCAN": -0.31, "r2SCAN_in_the_large_cell": -0.29}}], "by_fermi_level_in_HSE06": [{"fermi_level": "the valence band's top", "reaction": "Li_Mg(+1) + H_i(+1) + 2 e⁻ → Li_Mg–H_i(0)", "binding_eV": {"HSE06": 0.83}}, {"fermi_level": "mid-gap", "reaction": "Li_Mg(-1) + H_i(+1) → Li_Mg–H_i(0)", "binding_eV": {"HSE06": 1.23}}, {"fermi_level": "the conduction band's bottom", "reaction": "Li_Mg(-1) + H_i(-1) → Li_Mg–H_i(-2)", "binding_eV": {"HSE06": -0.31}}], "between_neutral_defects_in_HSE06": {"binding_eV": {"HSE06": 6.37}, "with_their_carriers_in_the_crystal": []}}, "stable_charges_in_HSE06": [0, -2], "charge_transition_levels": [{"transition": "(0/-2)", "above_valence_band_eV": {"HSE06": 5.61, "PBE0": 6.0, "r2SCAN": 4.81, "r2SCAN_in_the_large_cell": 4.79}, "below_conduction_band_in_HSE06_eV": 0.93}], "levels_of_metastable_charges_between": [{"transition": "(0/-1)", "above_valence_band_eV": {"HSE06": 6.45, "r2SCAN": 5.49}, "below_conduction_band_in_HSE06_eV": 0.1}, {"transition": "(-1/-2)", "above_valence_band_eV": {"HSE06": 4.78, "r2SCAN": 4.12}, "below_conduction_band_in_HSE06_eV": 1.76}], "parts_alone": {"Li_Mg": {"stable_charges_in_HSE06": [1, 0, -1], "charge_transition_levels": [{"transition": "(+1/0)", "above_valence_band_eV": {"HSE06": 0.03, "PBE0": 0.39}, "below_conduction_band_in_HSE06_eV": 6.51}, {"transition": "(0/-1)", "above_valence_band_eV": {"HSE06": 0.38, "PBE0": 0.74}, "below_conduction_band_in_HSE06_eV": 6.16}]}, "H_i": {"stable_charges_in_HSE06": [1, -1], "charge_transition_levels": [{"transition": "(+1/-1)", "above_valence_band_eV": {"HSE06": 4.84, "PBE0": 5.23, "r2SCAN": 4.03, "r2SCAN_in_the_large_cell": 4.02}, "below_conduction_band_in_HSE06_eV": 1.7}], "levels_of_metastable_charges_between": [{"transition": "(+1/0)", "above_valence_band_eV": {"HSE06": 5.52, "r2SCAN": 4.54}, "below_conduction_band_in_HSE06_eV": 1.02}, {"transition": "(0/-1)", "above_valence_band_eV": {"HSE06": 4.17, "r2SCAN": 3.51}, "below_conduction_band_in_HSE06_eV": 2.37}]}}, "states": [{"method": "HSE06", "charge": 2, "stable_for_fermi_levels_eV": null, "net_spin_μB": 2, "structure": "One Li lies 0.46 Å from a 6-fold site of Mg, with 1 H at 1.80 Å and 5 O at 1.81 to 2.18 Å. One H lies between the sites, with 1 O at 0.97 Å. Those two atoms are 1.80 Å apart. Its largest moments, in μB, are 0.61 on O, 0.61 on O and 0.27 on O.", "energy_eV": {"HSE06": 1705.975}, "of_which_Kumagai_Oba_correction_eV": 0.535}, {"method": "HSE06", "charge": 1, "stable_for_fermi_levels_eV": null, "net_spin_μB": 1, "structure": "One Li lies 0.48 Å from a 6-fold site of Mg, with 1 H at 1.78 Å and 5 O at 1.84 to 2.37 Å. One H lies between the sites, with 1 O at 0.97 Å. Those two atoms are 1.78 Å apart. Its largest moments, in μB, are 0.65 on O and 0.13 on O.", "energy_eV": {"HSE06": 1705.516}, "of_which_Kumagai_Oba_correction_eV": 0.109}, {"method": "HSE06", "charge": 0, "stable_for_fermi_levels_eV": [0.0, 5.61], "net_spin_μB": 0, "structure": "One Li lies 0.40 Å from a 6-fold site of Mg, with 1 H at 1.74 Å and 5 O at 1.84 to 2.31 Å. One H lies between the sites, with 1 O at 0.97 Å. Those two atoms are 1.74 Å apart.", "energy_eV": {"HSE06": 1705.514}, "of_which_Kumagai_Oba_correction_eV": 0, "nearest_atoms": ["Li 0.32 0.81 -0.01", "H -0.32 -0.81 0.01", "O 0.13 -1.67 0.00", "O 0.16 2.64 0.00", "Mg -2.11 -1.70 0.00", "O 2.29 0.47 0.00", "O -1.95 0.39 0.00", "O 0.15 0.45 -2.13", "O 0.15 0.44 2.13", "Mg 0.15 -1.63 2.17", "Mg 0.15 -1.63 -2.17", "Mg 2.25 2.57 0.00", "Mg 0.15 2.55 -2.09", "Mg 2.29 -1.60 0.00", "Mg 0.14 2.55 2.09", "O -1.95 -1.66 2.09", "O -1.95 -1.66 -2.09", "Mg -1.93 2.53 0.00", "Mg 2.22 0.46 -2.08", "Mg 2.22 0.46 2.08", "Mg -1.92 0.45 2.07", "Mg -1.92 0.45 -2.07"]}, {"method": "HSE06", "charge": -1, "stable_for_fermi_levels_eV": null, "net_spin_μB": 1, "structure": "One H lies between the sites, with 1 Li at 1.69 Å, 4 O at 1.90 to 2.28 Å and 3 Mg at 1.97 Å. One Li lies on a 6-fold site of Mg, with 1 H at 1.69 Å and 6 O at 2.00 to 2.43 Å. Those two atoms are 1.69 Å apart. Its largest moments, in μB, are 0.52 on H, 0.13 on O, 0.13 on O and 0.13 on O.", "energy_eV": {"HSE06": 1711.959}, "of_which_Kumagai_Oba_correction_eV": 0.237}, {"method": "HSE06", "charge": -2, "stable_for_fermi_levels_eV": [5.61, 6.54], "net_spin_μB": 0, "structure": "One H lies between the sites, with 4 Mg at 1.77 to 1.78 Å and 4 O at 2.08 to 2.11 Å. One Li lies on a 6-fold site of Mg, with 6 O at 2.16 to 2.17 Å. Those two atoms are 4.52 Å apart.", "energy_eV": {"HSE06": 1716.741}, "of_which_Kumagai_Oba_correction_eV": 0.81, "nearest_atoms": ["H -0.51 -1.56 1.56", "Li 0.51 1.56 -1.56", "Mg 0.48 -2.59 2.60", "Mg 0.49 -0.52 0.52", "Mg -1.54 -2.59 0.56", "Mg -1.54 -0.56 2.60", "O -1.75 -0.38 0.39", "O 0.67 -2.82 0.39", "O 0.67 -0.39 2.82", "O -1.72 -2.78 2.79", "O 0.52 -0.60 -1.56", "O 0.52 1.56 -3.71", "O 0.51 1.57 0.60", "O -1.65 1.60 -1.60", "O 0.51 3.72 -1.55", "O 2.68 1.55 -1.55", "Mg -1.57 -0.48 -1.58", "Mg -1.57 1.59 0.48", "Mg 0.52 -0.51 -3.62", "Mg 0.51 3.63 0.51", "Mg 2.58 3.62 -1.55", "Mg 2.58 1.56 -3.62", "Mg -1.56 1.57 -3.64", "Mg 0.51 3.63 -3.63", "Mg 2.58 1.56 0.52", "Mg -1.56 3.65 -1.57"], "next_state_found": {"method": "HSE06", "higher_by_eV": {"HSE06": 0.17}, "net_spin_μB": 0, "structure": "One Li lies on a 6-fold site of Mg, with 6 O at 1.97 to 2.19 Å. One H lies between the sites, with 4 Mg at 1.74 to 1.78 Å and 4 O at 2.08 to 2.09 Å. Those two atoms are 3.49 Å apart."}}], "search": {"charges_tried": [-4, -3, -2, -1, 0, 1, 2], "r2SCAN_relaxations_in_the_small_cell": 254, "r2SCAN_relaxations_in_the_main_cell": 25, "HSE06_relaxations": 14}, "host_crystal": {"lattice": "relaxed in r²SCAN", "primitive_cell_Å": ["2.1022 -2.1022 0.0000", "-2.1022 0.0000 -2.1022", "2.1022 2.1022 0.0000"], "atoms_Å": ["Mg 0.0000 0.0000 0.0000", "O 2.1022 0.0000 0.0000"], "static_permittivity_in_r2SCAN_xx_yy_zz": [9.8, 9.8, 9.8], "supercells": {"small": {"atoms": 78, "nearest_image_Å": 9.9}, "main": {"atoms": 160, "nearest_image_Å": 12.6, "matrix": [[1, 4, 5], [-1, -2, 3], [3, -2, -1]], "k_point": [0.23, -0.23, -0.25]}, "large": {"atoms": 350, "nearest_image_Å": 16}}}, "run_times": ["search of many r²SCAN relaxations, four at a time, in the small cell, 10 runs (78 to 79 atoms): 334 to 858 s each on 16 vCPUs (AMD EPYC).", "r²SCAN relaxation, in the main cell, 26 runs: 43 to 174 s each on 8 vCPUs (AMD EPYC).", "HSE06 band edges, in the primitive cell (2 atoms): 10 s on 32 vCPUs (AMD EPYC).", "r²SCAN band edges, in the primitive cell, 2 runs (2 atoms): 6 to 21 s each on 32 vCPUs (AMD EPYC).", "HSE06 relaxation, in the main cell, 15 runs: 5 to 27 s each on one H100.", "r²SCAN relaxation, in the large cell, 3 runs: 6 s each on one H100.", "PBE0 relaxation, in the main cell, 4 runs: 5 to 12 s each on one H100.", "PBE0 band edges, in the primitive cell (2 atoms): 7 s on 32 vCPUs (AMD EPYC)."]}